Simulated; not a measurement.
{"formula": "Ca2LaAgSe4", "space_group": "P2/m", "property": "band gap under pressure", "method": {"name": "r²SCAN+rVV10, from cells of slightly less and more volume with the shape and atoms relaxed, at 0 K", "program": "dft", "known_error": "In our tests of r²SCAN on nine mostly stiff crystals without moments, the gap's dE/d ln V was on average 1.0 eV from the measured one and its dE/dP 7 meV per GPa, though a soft crystal's error per GPa can be many times that."}, "notes": ["The remaining notes are on the crystal's structure and ground state.", "r²SCAN+rVV10 puts Cu's and Ag's filled d levels too high, so such a compound's gap is typically 0.6 to 1.1 eV too narrow, and can close."], "values": {"gap_slope_with_pressure_meV_per_GPa": -52.8, "gap_slope_with_log_volume_eV": 3.0, "least_direct_gap_slope_with_log_volume_eV": 2.39, "hydrostatic_bulk_modulus_GPa": 56.9}, "structure": {"cell": {"a": 7.123, "b": 4.244, "c": 7.33, "beta": 109.55}, "sites": [["Ag", "1a", 0, 0, 0], ["Ca", "1f", 0, 0.5, 0.5], ["Ca", "1g", 0.5, 0, 0.5], ["La", "1e", 0.5, 0.5, 0], ["Se", "2m", 0.2476, 0, 0.744], ["Se", "2n", 0.2478, 0.5, 0.251]], "relaxed_in": "r²SCAN+rVV10", "starting_structure": "a calculated one from the Alexandria database"}, "ground_state": {"method": "r²SCAN+rVV10", "program": "dft", "energy_above_hull_meV_per_atom": 77, "band_gap_eV": 1.29, "magnetic_order": "none"}, "notes_on_the_results": {"notes": ["With 2% less and more volume (steps of 0.02 in ln V), and the shape and atoms relaxed, the pressure changes by +1.19 and −1.09 GPa, which is a bulk modulus of 56.9 GPa. Each 1% of volume changes a by 0.39%, b by 0.32% and c by 0.27%, and the angles too.", "The r²SCAN+rVV10 gap changes by −61 meV when squeezed and by +59 meV when stretched, so dE/d ln V is 3.00 eV and dE/dP is −52.8 meV per GPa.", "The least direct gap changes by −49 meV when squeezed and by +47 meV when stretched, so its dE/d ln V is 2.39 eV and its dE/dP is −42.0 meV per GPa."]}, "run_times": {"this_property": ["r²SCAN+rVV10 relaxation in a fixed cell, 7 runs (8 atoms, 200 k-points): from 10 s (1 step) to 16 s (3 steps) on 16 vCPUs (AMD EPYC), summing to 97 s.", "r²SCAN+rVV10 single point with band energies, 3 runs (8 atoms, 48 k-points, bands at 57 k-points): 17 to 18 s each on 4 vCPUs (AMD EPYC), summing to 53 s.", "Together these used 29 vCPU-minutes."]}}